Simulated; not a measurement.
{"material": "A free film of monoclinic (P2₁/c) HfO2 with (001) faces, 6 layers of cations thick, in a 2×1 cell, at its crystal's own lattice, bare, doped with 1 × (2 Sm for Hf and 1 O vacancy) in the cell", "series": ["A free film of HfO2, 6 layers of cations thick, with 4 in each, at its crystal's own lattice, doped with 1 × (2 Sm for Hf and 1 O vacancy) in the cell. What changes is the phase and its face.", "A free film of monoclinic (P2₁/c) HfO2 with (001) faces, 6 layers of cations thick, in a 2×1 cell, at its crystal's own lattice, bare, doped with 1 × (a dopant's neutral group) in the cell. What changes is the dopant.", "A free film of a compound in the phase monoclinic (P2₁/c) with (001) faces, 6 layers of cations thick, in a 2×1 cell, at its crystal's own lattice, bare, doped with 1 × (2 Sm for the host's cation and 1 O vacancy) in the cell. What changes is the compound."], "method": "Plane-wave PAW DFT in VASP 6.6.1, with static nuclei and a 600 eV cutoff, on a neutral periodic film of Hf22Sm2O47 with 14 Å of vacuum and a dipole correction. It was cut from the crystal's r²SCAN+rVV10 structure (indexed on a cell of 5.087, 5.183 and 5.249 Å at 90.0°, 99.3° and 90.0°), with a face of 10.174 × 5.183 Å at 90.0°. The 4f shell of Sm is held in the core. Energies are on a 1×2 k-mesh that is shifted off Γ. Levels are on a 1×2 one with Γ, which can miss a band's edge, and so are HSE06's energies, as differences from r²SCAN+rVV10's. One-shot HSE06 is HSE06's energy and levels on r²SCAN+rVV10's orbitals, without self-consistency. There is no vibrational energy, substrate or electrode. The cell has 24 cation sites, 4 in each layer, so the dopants aren't dilute. At each depth the learned potential PET-MAD, with an electrostatic term of ours, searched their sites and surroundings, from the undoped film's r²SCAN+rVV10 structure. The dopants stay in the named layers of cations, or for an anion beside them, and anything that only balances their charge may lie about a layer further. The middle is only 2 layers under a face's, so it isn't the bulk. It is both central layers, which dopants may share, so the sign of the vacuum's step there can depend on which the search took. r²SCAN+rVV10 relaxed the lowest few, with every atom free and steps from PET-MAD, and the other functionals' values are single points on the lowest that keeps the phase, or failing that the lowest. For the solution energy the undoped film takes up 2 cations of bixbyite Sm2O3 and gives off 2 cations of monoclinic HfO2. By our own mark, a doped film keeps its phase if the bonds of the half of its cations that lie furthest from the dopants are, as vectors, within 0.16 Å of the undoped film's on average.", "known_errors": ["r²SCAN+rVV10's segregation energies, against 4 estimated from annealed surfaces (Y in ZrO2 and Al2O3, Ca in MgO and Mg in Al2O3): 143% off on average (our mark is 50%), and 3 are too large in size; 4 of 4 have the right sign. This missed our marks. Their trends across dopants, and the solution energies, are unchecked.", "The crystals' ionisation energies in HSE06, one-shot or self-consistent, against 9 from photoemission on oxides and GaN: 7% off on average (our mark is 10%), and 3 are too large in size; the changes between them are 71% off (mark 50%), and 24 of 27 go the right way. This missed our marks.", "A search with twice the effort, from another seed, found a lower form, by over 0.05 eV a cell, in 3 of 35 of the dopants' depths that keep their phase. The largest gain was 1.05 eV a cell, or 70% of their mean solution energy.", "In PBEsol, Quantum ESPRESSO's energies for each area differ from VASP's by 1.1% on average, in 82 of our bare films.", "On average over the 348 of our bare HfO2 films that had both, one-shot HSE06 differs from self-consistent HSE06 by 0.3% in the energy for each area, +0.05 eV (+0.6%) in the ionisation energy and +0.13 eV (+2.5%) in the gap.", "Another code, our DFT code, with its own PAW files, puts the polar, antipolar and tetragonal crystals' r²SCAN+rVV10 energies over the monoclinic's within 2.1 meV per cation of VASP's, and within 3.5%.", "A dopant's own empty level may be further off. One-shot gaps are wider than self-consistent ones by 10% in TiO2, 32% in CeO2, and within 5% of them in our other compounds that had both.", "A doped film often has several nearly tied forms, and which is lowest can change the vacuum's step by 1 eV, or as much as its whole size."], "doubts": ["Some of these results are doubtful; see the notes after them."], "thickness_at_the_crystal's_density_nm": 1.55, "segregation_energy_eV_per_Sm": {"about": "The film's energy with the dopants there, over that with them in its middle.", "in the top layer": {"r²SCAN+rVV10": -1.402, "r²SCAN": -1.313, "PBEsol": -1.29, "LDA": -1.468, "one-shot HSE06": -1.224, "methods_agree_on_the_sign": "yes"}, "in the second layer": {"r²SCAN+rVV10": -1.097, "r²SCAN": -1.084, "PBEsol": -1.091, "LDA": -1.143, "one-shot HSE06": -1.089, "methods_agree_on_the_sign": "yes"}}, "about_the_edges": "Against the vacuum beside each face. The film's own edges are its last filled and first empty levels, wherever in the film they lie.", "the_undoped_film's_own_edges_eV": {"r²SCAN+rVV10": {"top": {"ionisation_energy": 7.4, "electron_affinity": 3.22}, "bottom": {"ionisation_energy": 7.4, "electron_affinity": 3.22}, "gap": 4.18}, "one-shot HSE06": {"top": {"ionisation_energy": 8.17, "electron_affinity": 2.78}, "bottom": {"ionisation_energy": 8.17, "electron_affinity": 2.78}, "gap": 5.39}}, "about_the_sites": "Coordinations are Hoppe's effective ones, with their weighted bond lengths, and charges are Bader's. A vacancy's place is the undoped film's O site that is left over when the others are paired with the doped film's anions. Those often move so that two or more sites share the vacancy, and another of them, a few Å away, could then as well have been given.", "with_the_dopants": {"in the top layer": {"search": "PET-MAD relaxed 806 starts, of which 0 left the phase, and r²SCAN+rVV10 relaxed 3. Of PET-MAD's starts, 10 came from the forms that like dopants or hosts take. The others ended +0.16 and +0.17 eV from this one.", "r²SCAN+rVV10_change_in_the_bonds_far_from_them_A": 0.03, "that_change_in_each_layer_from_the_top_A": [0.84, 0.22, 0.09, 0.04, 0.03, 0.02], "solution_energy_eV_per_Sm": {"r²SCAN+rVV10": -0.539, "r²SCAN": -0.438, "PBEsol": -0.462, "LDA": -0.65, "one-shot HSE06": -0.379, "methods_agree_on_the_sign": "yes"}, "change_from_the_undoped_film_in_the_top's_vacuum_over_the_bottom's_eV": {"PBEsol": -1.34, "LDA": -1.34}, "the_film's_own_edges_eV": {"r²SCAN+rVV10": {"top": {"ionisation_energy": 6.01, "electron_affinity": 2.01}, "bottom": {"ionisation_energy": 7.39, "electron_affinity": 3.39}, "gap": 4.0}, "one-shot HSE06": {"top": {"ionisation_energy": 6.78, "electron_affinity": 1.8}, "bottom": {"ionisation_energy": 8.16, "electron_affinity": 3.18}, "gap": 4.98}}, "r²SCAN+rVV10_sites": [{"what": "Sm", "depth_under_the_top_layer_A": -0.2, "coordination": 4.7, "bond_A": 2.302, "bader_charge_e": 2.15}, {"what": "Sm", "depth_under_the_top_layer_A": -0.49, "distances_to_those_before_A": [4.54], "coordination": 4.6, "bond_A": 2.279, "bader_charge_e": 2.13}, {"what": "O vacancy", "depth_under_the_top_layer_A": -1.07, "distances_to_those_before_A": [2.28, 4.5]}]}, "in the second layer": {"search": "PET-MAD relaxed 846 starts, of which 0 left the phase, and r²SCAN+rVV10 relaxed 6. Of PET-MAD's starts, 32 came from the forms that like dopants or hosts take. The others ended +1.41, +1.41, +1.54, +1.60 and +1.84 eV from this one.", "r²SCAN+rVV10_change_in_the_bonds_far_from_them_A": 0.05, "that_change_in_each_layer_from_the_top_A": [0.92, 0.54, 0.15, 0.07, 0.04, 0.03], "solution_energy_eV_per_Sm": {"r²SCAN+rVV10": -0.234, "r²SCAN": -0.208, "PBEsol": -0.263, "LDA": -0.326, "one-shot HSE06": -0.244, "methods_agree_on_the_sign": "yes"}, "change_from_the_undoped_film_in_the_top's_vacuum_over_the_bottom's_eV": {"r²SCAN+rVV10": 0.03, "r²SCAN": 0.03, "PBEsol": 0.02, "LDA": 0.02}, "the_film's_own_edges_eV": {"r²SCAN+rVV10": {"top": {"ionisation_energy": 7.44, "electron_affinity": 3.27}, "bottom": {"ionisation_energy": 7.41, "electron_affinity": 3.24}, "gap": 4.18}, "one-shot HSE06": {"top": {"ionisation_energy": 8.21, "electron_affinity": 2.83}, "bottom": {"ionisation_energy": 8.18, "electron_affinity": 2.79}, "gap": 5.39}}, "r²SCAN+rVV10_sites": [{"what": "Sm", "depth_under_the_top_layer_A": 2.39, "coordination": 5.7, "bond_A": 2.315, "bader_charge_e": 2.13}, {"what": "Sm", "depth_under_the_top_layer_A": 2.39, "distances_to_those_before_A": [4.69], "coordination": 6.5, "bond_A": 2.362, "bader_charge_e": 2.2}, {"what": "O vacancy", "depth_under_the_top_layer_A": 1.11, "distances_to_those_before_A": [2.23, 4.13]}]}, "in the middle": {"search": "PET-MAD relaxed 824 starts, of which 138 left the phase, and r²SCAN+rVV10 relaxed 5. Of PET-MAD's starts, 28 came from the forms that like dopants or hosts take. The others ended -0.15 (out of the phase), +0.00, +0.22 and +0.26 eV from this one.", "r²SCAN+rVV10_change_in_the_bonds_far_from_them_A": 0.1, "that_change_in_each_layer_from_the_top_A": [0.05, 0.11, 0.33, 0.42, 0.18, 0.1], "solution_energy_eV_per_Sm": {"r²SCAN+rVV10": 0.863, "r²SCAN": 0.876, "PBEsol": 0.828, "LDA": 0.817, "one-shot HSE06": 0.845, "methods_agree_on_the_sign": "yes"}, "change_from_the_undoped_film_in_the_top's_vacuum_over_the_bottom's_eV": {"PBEsol": 0.5, "LDA": 0.51}, "the_film's_own_edges_eV": {"r²SCAN+rVV10": {"top": {"ionisation_energy": 7.42, "electron_affinity": 3.77}, "bottom": {"ionisation_energy": 6.86, "electron_affinity": 3.21}, "gap": 3.65}, "one-shot HSE06": {"top": {"ionisation_energy": 8.19, "electron_affinity": 3.35}, "bottom": {"ionisation_energy": 7.63, "electron_affinity": 2.79}, "gap": 4.84}}, "r²SCAN+rVV10_sites": [{"what": "Sm", "depth_under_the_top_layer_A": 7.92, "coordination": 6.1, "bond_A": 2.318, "bader_charge_e": 2.14}, {"what": "Sm", "depth_under_the_top_layer_A": 5.25, "distances_to_those_before_A": [6.0], "coordination": 6.7, "bond_A": 2.335, "bader_charge_e": 2.15}, {"what": "O vacancy", "depth_under_the_top_layer_A": 7.41, "distances_to_those_before_A": [1.95, 4.19]}]}}, "r²SCAN+rVV10_structure_with_the_dopants_in_the_top_layer": {"cell_A": [[10.174, 0.0, 0.0], [0.0, 5.183, 0.0], [0.0, 0.0, 29.4]], "fractional_positions": {"O": "0.1699 0.6095 0.7613; 0.6361 0.2454 0.7524; 0.0305 0.1167 0.7361; 0.8877 0.6076 0.7083; 0.4144 0.6709 0.7056; 0.2273 0.2548 0.6774; 0.6811 0.7671 0.6705; 0.1759 0.7600 0.6701; 0.7307 0.2544 0.6682; 0.4882 0.2925 0.6519; 0.0036 0.3506 0.6422; 0.9444 0.8609 0.6162; 0.4548 0.8131 0.6121; 0.2742 0.2656 0.5897; 0.7734 0.2683 0.5854; 0.2227 0.7483 0.5827; 0.7241 0.7503 0.5808; 0.5408 0.1826 0.5595; 0.0519 0.1584 0.5565; 0.9897 0.6609 0.5262; 0.4951 0.6804 0.5230; 0.3153 0.2442 0.5012; 0.8155 0.2424 0.4995; 0.2658 0.7591 0.4931; 0.7672 0.7589 0.4920; 0.5860 0.3287 0.4702; 0.0897 0.3396 0.4698; 0.0347 0.8375 0.4358; 0.5373 0.8281 0.4340; 0.3556 0.2636 0.4130; 0.8556 0.2659 0.4124; 0.3085 0.7504 0.4026; 0.8095 0.7511 0.4019; 0.1275 0.1797 0.3826; 0.6266 0.1818 0.3822; 0.0785 0.6773 0.3447; 0.5796 0.6798 0.3438; 0.3893 0.2368 0.3260; 0.8893 0.2354 0.3257; 0.3526 0.7510 0.3093; 0.8526 0.7501 0.3088; 0.1565 0.3035 0.2953; 0.6567 0.3039 0.2948; 0.1229 0.8094 0.2512; 0.6226 0.8098 0.2507; 0.3968 0.2970 0.2388; 0.8976 0.2963 0.2387", "Sm": "0.2612 0.9482 0.7351; 0.8174 0.0256 0.7252", "Hf": "0.0714 0.4641 0.7104; 0.5827 0.4696 0.7027; 0.3293 0.5447 0.6398; 0.8361 0.5475 0.6351; 0.1209 0.0510 0.6233; 0.6195 0.0400 0.6201; 0.3762 0.9587 0.5492; 0.8800 0.9668 0.5481; 0.1622 0.4614 0.5345; 0.6619 0.4627 0.5326; 0.4200 0.5461 0.4597; 0.9213 0.5444 0.4597; 0.2040 0.0485 0.4458; 0.7042 0.0460 0.4447; 0.9648 0.9609 0.3702; 0.4643 0.9592 0.3700; 0.2445 0.4604 0.3570; 0.7447 0.4613 0.3565; 0.0079 0.5368 0.2783; 0.5080 0.5378 0.2782; 0.2771 0.0504 0.2699; 0.7772 0.0498 0.2696"}}, "notes_on_the_results": {"doubts": ["With the host's own atoms put back, the film with the dopants in the top layer relaxes in PET-MAD to 0.61 eV over the undoped film, so its values probably include a lasting rearrangement of the host.", "With the host's own atoms put back, the film with the dopants in the second layer relaxes in PET-MAD to 0.92 eV over the undoped film, so its values probably include a lasting rearrangement of the host.", "The film with the dopants in the middle is only metastable. Another, in which the bonds far from them change by 0.18 Å, lies 0.15 eV a cell lower in r²SCAN+rVV10. No barrier towards the lower film was calculated, so this one may only rest on a shoulder on the way there.", "With the dopants in the middle, a lower form only narrowly fails our mark for keeping the phase, so the values that count from there shouldn't be compared with like films'.", "The undoped film may have such a lower form too, whether or not its own record has found one, so this doesn't show that the dopants cause it."]}, "run_times": ["a crystal's r²SCAN+rVV10 relaxation in VASP, with steps from PET-MAD (12 atoms): 473 s on 16 vCPUs (AMD EPYC).", "a search of the faces with the learned potential PET-MAD, 4 runs (36 to 72 atoms): 132 to 349 s each on 16 vCPUs (AMD EPYC, Intel Xeon).", "a film's r²SCAN+rVV10 relaxation in VASP, with steps from PET-MAD, 25 runs (36 to 72 atoms): 437 to 3,238 s each on 16 vCPUs (AMD EPYC, Intel Xeon).", "a search of the dopants' sites with the learned potential PET-MAD, 12 runs (71 atoms): 300 to 903 s each on 32 vCPUs (AMD EPYC, Intel Xeon).", "a search of the dopants' sites with the learned potential PET-MAD, 14 runs (71 atoms): 12 to 109 s each on 8 vCPUs (AMD EPYC, Intel Xeon).", "a film's single points in VASP, in r²SCAN+rVV10, r²SCAN, PBEsol and the LDA, with Bader's charges by critic2, 4 runs (71 to 72 atoms): 1,014 to 1,451 s each on 16 vCPUs (AMD EPYC, Intel Xeon).", "a film's one-shot HSE06 single point in VASP, after one in r²SCAN+rVV10, 4 runs (71 to 72 atoms): 704 to 907 s each on 16 vCPUs (AMD EPYC, Intel Xeon).", "a crystal's single points in VASP, in r²SCAN+rVV10, r²SCAN, PBEsol and the LDA, with Bader's charges by critic2 (24 atoms): 471 s on 8 vCPUs (AMD EPYC).", "a crystal's one-shot HSE06 single point in VASP, after one in r²SCAN+rVV10, 2 runs (24 to 40 atoms): 163 to 706 s each on 16 vCPUs (AMD EPYC, Intel Xeon).", "a crystal's r²SCAN+rVV10 relaxation in VASP, with steps from PET-MAD (40 atoms): 1,708 s on 32 vCPUs (AMD EPYC).", "a crystal's single points in VASP, in r²SCAN+rVV10, r²SCAN, PBEsol and the LDA, with Bader's charges by critic2 (40 atoms): 703 s on 32 vCPUs (Intel Xeon).", "a crystal's single points in VASP, in r²SCAN+rVV10, r²SCAN, PBEsol and the LDA, with Bader's charges by critic2 (12 atoms): 176 s on 16 vCPUs (AMD EPYC).", "a crystal's one-shot HSE06 single point in VASP, after one in r²SCAN+rVV10 (12 atoms): 135 s on 8 vCPUs (AMD EPYC)."]}